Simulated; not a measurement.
{"formula": "La2MgZnSe5", "space_group": "Cmc2_1", "property": "surface energy and band edges", "of": {"face": "(1 0 0)", "termination": "La2MgZnSe5, with La2MgZnSe5 at 2.06 Å beneath it as cut"}, "method": {"name": "r²SCAN on a slab, with HSE06 for the band edges that are marked so", "program": "dft", "known_error": "In our tests on ten faces, ionisation energies were on average 0.4 eV off in HSE06 and 0.8 in r²SCAN, and up to 1.1 and 1.7 too low (MgO), and seven faces' affinities 0.3 and 0.4 eV off on average, and up to 0.9 and 1.2; the surface energy is untested."}, "notes": ["The band edges are the crystal's own, and leave out the face's states in the gap.", "The cut breaks 11.2 La–Se (3.02 to 3.19 Å), 3.7 Mg–Se (2.75 to 2.80 Å) and 1.9 Zn–Se (2.42 Å) bonds per nm², for the two new faces together.", "The slab is bare and stoichiometric. A learned potential (PET-OMat) chose its cut and starting positions, from which r²SCAN relaxed it, with its middle held. A reconstruction may have been missed.", "The remaining notes are on the crystal's structure and ground state.", "The gap in r²SCAN is typically 20 to 30% too narrow, by our tests."], "structure": {"cell": {"a": 4.119, "b": 17.619, "c": 12.137}, "sites": [["La", "4a", 0, 0.1149, 0], ["La", "4a", 0, 0.1319, 0.3837], ["Mg", "4a", 0, 0.2036, 0.6749], ["Zn", "4a", 0, 0.4423, 0.2339], ["Se", "4a", 0, 0.0483, 0.63], ["Se", "4a", 0, 0.2882, 0.0246], ["Se", "4a", 0, 0.3115, 0.33], ["Se", "4a", 0, 0.3544, 0.6871], ["Se", "4a", 0, 0.4969, 0.9118]], "relaxed_in": "r²SCAN", "starting_structure": "a calculated one from the Alexandria database", "slab": {"atoms": 144, "thickness_A": 16.5, "surface_cell": {"a": 12.14, "b": 17.62, "gamma": 90.0}}}, "values": {"surface_energy_J_per_m2": 0.92, "ionisation_energy_eV": 4.72, "electron_affinity_eV": 3.35, "ionisation_energy_hse06_eV": 4.99, "electron_affinity_hse06_eV": 3.26, "gap_at_face_eV": 1.11, "empty_surface_states_below_conduction_bottom_eV": 0.26, "tensile_surface_stress_averaged_over_directions_N_per_m": 0.1, "outer_atoms_move_out_from_slab_middle_A": {"La": -0.2, "Mg": -0.45, "Zn": -0.31, "Se": {"least": -0.01, "greatest": 0.34}}}, "ground_state": {"method": "r²SCAN", "program": "dft", "energy_above_hull_meV_per_atom": 17, "magnetic_order": "none"}, "run_times": {"this_property": ["The learned potential PET-OMat, first guess at the structure, which DFT may not use (18 atoms): 10 s on 4 vCPUs (AMD EPYC).", "The learned potential PET-OMat, screening and relaxations of candidate slabs, 4 runs (at most 128 atoms): from 46 s (1 face) to 5.8 min (14 faces) on 16 vCPUs (AMD EPYC), summing to 9.3 min.", "r²SCAN relaxation in a fixed cell, 6 runs (cell with vacuum): from 26 s (36 atoms, 8 k-points, 4 steps) to 5.1 min (144 atoms, 4 k-points, 8 steps) on 16 vCPUs (Intel Xeon), summing to 10 min.", "r²SCAN single point, 8 runs: from 42 s (36 atoms, 3 k-points, cell with vacuum) to 2.2 min (36 atoms, 10 k-points, cell with vacuum) on 4 vCPUs (Intel Xeon), summing to 11 min.", "r²SCAN single point, 21 runs: from 20 s (36 atoms, 18 k-points) to 21 min (108 atoms, 28 k-points, cell with vacuum) on 16 vCPUs (Intel Xeon), summing to 90 min.", "r²SCAN single point with band energies, 3 runs (cell with vacuum): from 2.0 min (54 atoms, 10 k-points, bands at 21 k-points) to 14 min (144 atoms, 6 k-points, bands at 12 k-points) on 16 vCPUs (Intel Xeon), summing to 20 min.", "r²SCAN single point with band energies, 2 runs (18 atoms, bands at 1 k-point): 37 s (20 k-points) and 71 s (60 k-points) on 4 vCPUs (Intel Xeon).", "HSE06 single point with band energies (18 atoms, 60 k-points, bands at 1 k-point): 58 s on 32 vCPUs (Intel Xeon).", "HSE06 single point, 3 runs (cell with vacuum): from 89 s (36 atoms, 3 k-points) to 8.8 min (90 atoms, 2 k-points) on 16 vCPUs (Intel Xeon), summing to 12 min.", "Together these used 39 vCPU-hours.", "These runs were for 8 cuts of its faces together."]}}